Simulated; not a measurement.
{"formula": "SiP2O7", "space_group": "P6_3/m", "property": "point defect", "of": {"defect": "S on O's site", "site": ["O", "2c", "1/3", "2/3", 0.25]}, "method": {"name": "r²SCAN supercell at one k-point, searched from several starting structures in PBEsol, corrected for its size, and set against HSE06's band edges", "program": "VASP 6.6.1, with our DFT code for the band edges and the permittivity, and pydefect 0.10.1 for the correction"}, "notes": ["An electron that might trap itself beside it wasn't sought. Only the nearest neighbours are listed, so longer bonds may be left out.", "The remaining notes are on the crystal's structure and ground state.", "A real form can lie above another if it is made at high pressure or temperature. DFT can also misrank two forms, as r²SCAN puts rutile above anatase, and hcp Co above bcc.", "The gap in r²SCAN is typically 20 to 30% too narrow, by our tests."], "caution": "Some of these results are doubtful; see the notes after them.", "values": {"stable_charges": null, "transition_levels": null, "formation_energy_with_fermi_level_at_valence_band_top_eV": null, "formation_energy_with_fermi_level_in_mid_gap_eV": null}, "structure": {"cell": {"a": 4.718, "c": 12.032}, "sites": [["Si", "2b", 0, 0, 0], ["P", "4f", "1/3", "2/3", 0.12], ["O", "2c", "1/3", "2/3", 0.25], ["O", "12i", 0.0637, 0.3298, 0.086]], "relaxed_in": "r²SCAN", "starting_structure": "a measured one from the Crystallography Open Database"}, "ground_state": {"method": "r²SCAN", "program": "our DFT code", "energy_above_hull_meV_per_atom": 6, "magnetic_order": "none"}, "notes_on_the_results": {"notes": ["Charges from +2 to −4 were calculated, in a supercell of 80 atoms whose images lie 9.4 Å apart. There, at one mean-value k-point, away from Γ, VASP relaxed 21 defect structures with PBEsol, and then, with r²SCAN, the best at each charge that the defect held. A relaxation stops, often at its first step in the second functional, once it is predicted to gain under 4 meV more in the first or 8 meV in the second, and that gain is counted. One that runs out of steps may have up to 50 meV left. The size correction (after Kumagai and Oba) uses a static permittivity of 5.6 to 6.1 by axis. Of two sites it is on the one that is lowest at a charge of 0, by 0.06 eV in PBEsol. Its other charges were started only there, and on another site its levels may differ.", "The band edges are HSE06's, by our DFT code, 8.2 eV apart. Aligned by the mean electrostatic potential, HSE06's valence-band top lies 0.90 eV below r²SCAN's, and its conduction-band bottom 0.32 eV above r²SCAN's, whose gap is 6.96 eV with the supercell's settings. Unless it is said below, a deep level stays put while those edges move, so its depth changes by that edge's shift.", "The defect's levels aren't settled, since at a charge of −1 and −4 the whole cell rearranged. Started from the same rearrangement, the perfect supercell gains nothing that matters in PBEsol, so the rearrangement is the defect's own, and reaches too far for this cell.", "The study goes on without counting those runs of the defect, so none of the numbers below is settled. That leaves no calculated state at a charge of −1 and −4, though one there may be stable. It may lie far lower, so any formation energy below may be far too high, and any charge beyond those that were calculated is a guess. As the Fermi level rises through the gap, the defect's charge goes from +2 to +1, then 0, then −2, then −3. (+2/+1) lies 0.25 eV above the valence-band top and 7.94 eV below the conduction-band bottom. (+1/0) lies 1.12 eV above the valence-band top and 7.07 eV below the conduction-band bottom. (0/−2) isn't settled: at a charge of −1, a state that holds its hole may be missing. Whatever that state's energy, the charges 0 and −2 cross 7.05 eV above the valence-band top and 1.14 eV below the conduction-band bottom. The charge of 0 may not be stable at all, since the state at a charge of −1 may lie lower. (−2/−3) lies 7.45 eV above the valence-band top and 0.73 eV below the conduction-band bottom.", "At a charge of 0, it has 2 P at 2.04 Å, where O had 2 P at 1.56 Å, and lies 1.1 Å off the site. At a charge of +1, with one unpaired electron and 64% of the atoms' spin on one S, it has 2 P at 2.11 Å, where O had 2 P at 1.56 Å, and lies 1.1 Å off the site. At a charge of +2, it has 1 O at 1.83 Å and 2 P at 2.04 to 2.13 Å, where O had 2 P at 1.56 Å, and lies 1.1 Å off the site. At a charge of −2, it has 2 P at 2.20 Å, where O had 2 P at 1.56 Å, and lies 1.9 Å off the site. At a charge of −3, with one unpaired electron and 74% of the atoms' spin on one S and two P, it has 2 P at 2.31 to 2.35 Å and 2 O at 2.74 Å, where O had 2 P at 1.56 Å and 2 O at 2.45 Å, and lies 1.9 Å off the site.", "Formation energy, not settled: 1.36 eV with the Fermi level in mid-gap (0.00 eV at the valence-band top and −1.66 eV at the conduction-band bottom), under the conditions of growth that favour the defect most, with chemical potentials, counted from the elements at 0 K, of −0.03 eV for S and −2.85 eV for O, in equilibrium with solid Si₅O(PO₄)₆ from the Materials Project and solid P₄S₁₀ from the Materials Project. Where the energy is below zero, the defect would form until it had moved the Fermi level.", "At a charge of +1 the defect can capture an electron from the conduction-band bottom, which frees 7.07 eV. Its luminescence isn't settled, since its levels aren't, so these numbers are only for information. The atoms then move, by 5.0 amu^½ Å in mass-weighted distance, and give 1.42 eV to phonons, so the emission peaks at 5.65 eV. Of that relaxation, 0.42 eV is the correction for the cell's size, mostly for the ions' polarisation beyond it. The motion and its forces are only those within the cell. By the forces that set off that motion, the phonons' mean energy is 73 meV, and so the Huang–Rhys factor is 19. That makes the band 0.76 eV wide at half its height in the cold, and 0.80 eV at 300 K. The two states' parabolas cross 5.6 eV up, which is the classical barrier to capture without light. Any error in HSE06's gap passes into these energies.", "At a charge of −1, −2, −3 and −4 at least one starting structure didn't settle, or rearranged the whole cell, and is left out. That near the valence-band top, and at so high a charge, (+2/+1) may not lie in the gap at all, given the error of the correction for the cell's size.", "These further numbers aren't settled. States at a charge of −1 and −4 aren't counted, since the whole cell rearranged. If they are counted, then by r²SCAN's own states, at +2, +1, 0, −1, −2, −3 and −4, (0/−1) lies 1.59 eV below the conduction-band bottom, (−1/−4) lies 1.32 eV below the conduction-band bottom and the metastable (−1/−2) lies 0.69 eV below the conduction-band bottom.", "The remaining notes are on the crystal's structure and ground state.", "The crystal's relaxation began in space group P6_3 with 20 atoms in the primitive cell, and ended within 0.03 Å of the higher symmetry of space group P6_3/m.", "The crystal lies 6 meV per atom above another structure of this formula, a measured one (COD 8103663) in space group P2_1/c."], "on_the_method": {"known_error": "This sort of defect wasn't checked systematically, but donors' levels deeper than 0.1 eV were 0.4 eV from measured ones on average, and anion vacancies' 0.6 eV; formation energies were 0.5 eV off for Schottky and Frenkel pairs, nearly all in halides, and a like calculation of neutral oxygen vacancies was 0.8 eV off."}}, "run_times": {"this_property": ["Our DFT code, r²SCAN single point (20 atoms, 50 k-points): 8 s on 4 vCPUs (AMD EPYC).", "Our DFT code, HSE06 single point with band energies (20 atoms, 32 k-points, bands at 1 k-point): 27 s on 16 vCPUs (AMD EPYC).", "Our DFT code, r²SCAN single point with band energies (20 atoms, 108 k-points, bands at 4 k-points): 10 s on 4 vCPUs (AMD EPYC).", "Our DFT code, r²SCAN DFPT Γ-point phonons, permittivity and Born charges with their ground state (20 atoms, 50 k-points, further k-points of its own for the field's response): 24 s on 16 vCPUs (AMD EPYC).", "pydefect, finite-size charge corrections, 26 runs: 2 to 4 s each on 4 vCPUs (AMD EPYC), summing to 65 s.", "Its runs, timed or not, include those on the perfect crystal, and any on an element, but not those behind its hull of competing phases."]}}